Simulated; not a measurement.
{"formula": "Yb2O2Se", "space_group": "P-3m1", "property": "optical response and colour of a metal", "method": {"name": "r²SCAN", "program": "dft", "known_error": "In our tests on 21 metals, its reflectance near 633 nm missed the measured one by 4 percentage points in the median, but by 19 to 28 in copper, TiN and AuAl₂, and in an earlier test by 38 in VN."}, "notes": ["The spectrum is that of independent particles, without local fields or spin–orbit coupling. The free electrons' damping isn't calculated, but taken as 0.1 eV. The transitions between bands are smeared by 0.1 eV, and their lifetimes, which would smooth peaks and dips, are left out.", "A reflectance is a flat surface's at normal incidence, and the colour is that of its mirror reflection in daylight. They and ε are means over polarisations. The film is free-standing and has that mean ε, and the sunlight is AM1.5G. The sphere is far smaller than the wavelength, and a value for a range is a mean over photon energy.", "These are the figures of the magnetic order that is given, and can change much with that order. The plasma energy and colour can be far off if the moments are false. Correlation, which makes the electrons of a narrow f band heavier, is left out, so the real plasma energies are probably lower. r²SCAN misplaces the f levels of Yb, so the transitions from or to them are unreliable.", "The lowest plasmon is taken as the first energy at which ε₁ rises through zero with an ε₂ under 2, or under 5 if that zero is sharp. The strongest peak of energy loss can lie far higher.", "The remaining notes are on the crystal's structure and ground state.", "r²SCAN binds trivalent Yb too weakly, by about 0.6 eV for each Yb atom beyond its usual error, and divalent YbCl₂ by 0.4, in our tests against measurement. It also puts Yb's filled 4f levels too high, which narrows the gap of a compound of divalent Yb or closes it.", "r²SCAN can give a metal moments that are too large, or that the real one lacks, and can choose the wrong order."], "caution": "The crystal's structure or ground state is in some doubt; see the notes after the results.", "values": {"unscreened_plasma_energy_of_free_electrons_eV": 1.7, "least_unscreened_plasma_energy_over_polarisations_eV": 0.87, "polarisation_of_plasmon_and_onset": "across c", "lowest_plasmon_eV": 1.34, "interband_onset_eV": null, "width_of_clear_window_above_plasmon_eV": 0.0, "reflectance_percent": {"450 nm": 13, "550 nm": 12, "633 nm": 11, "650 nm": 11}, "permittivity_at_633_nm": {"ε1": 3.7, "ε2": 1.1}, "interband_ε2": {"0.5 eV": 12, "0.75 eV": 3.1, "1 eV": 3.3, "1.25 eV": 2.3, "1.5 eV": 1.2, "2 eV": 1.1, "3 eV": 0.5, "5 eV": 2.6}, "colour_CIELAB": {"L*": 40, "a*": 4, "b*": -4, "C*": 5}, "sunlight_absorbed_by_an_opaque_piece_percent": 81, "daylight_through_a_10_nm_film_percent": 87, "width_of_hyperbolic_range_eV": 0.17, "absorption_of_a_small_sphere_in_water_um2_per_um3": {"400 to 700 nm": 3.5, "700 to 1350 nm": 12}, "mean_interband_ε2_from_800_to_2500_nm": 3.3}, "structure": {"cell": {"a": 3.748, "c": 6.832}, "sites": [["Yb", "2d", "1/3", "2/3", 0.2958], ["O", "2d", "1/3", "2/3", 0.6255], ["Se", "1a", 0, 0, 0]], "relaxed_in": "r²SCAN", "starting_structure": "a measured one from the Crystallography Open Database"}, "ground_state": {"method": "r²SCAN", "program": "dft", "energy_above_hull_meV_per_atom": 0, "magnetic_order": "ferromagnetic", "kind_of_order_is_decided_in_this_method": false}, "notes_on_the_results": {"notes": ["The free electrons' plasma energy is 1.70 eV (2.0 across c and 0.9 along c). The plasmon is given for light polarised across c, where the crystal conducts best. With the transitions between bands, the lowest plasmon lies at 1.34 eV, where that polarisation's ε₁ rises through zero and ε₂, with the free electrons' part, is 1.9. By axis, the lowest plasmons are: 1.34 eV across c and none under 8 eV (a zero at 0.11 eV is too damped) along c.", "Up to 8 eV, the mean ε₂ of the transitions between bands has local peaks of 1.4 at 2.2 eV, 0.67 at 3.9 eV and 10 at 7.1 eV. For light polarised across c, the ε₂ of the transitions between bands is already over 1 at 0.3 eV, the lowest energy that is looked at, so no onset is given. But it falls under 1 higher up. Counting only energies below 5 eV, it stays there longest from 2.38 eV, and that stretch ends at 4.69 eV. It is over 1 at the plasmon, so no clear window, in which it would stay under 1, opens there.", "At 633 nm, depending on the polarisation, it reflects 9% across c and 16% along c, a contrast of 7 points.", "Between 0.5 and 5 eV, a small sphere of it in water absorbs with its most prominent peak at 1.20 eV, where its cross-section for each volume is 18 μm² per μm³ and ε is −0.90 + 2.9i for the polarisation that absorbs most. The sphere's plasmon needs ε₁ near −3.5 and a small ε₂.", "From 0.66 eV to 0.83 eV the crystal is hyperbolic: ε₁ is negative for one polarisation and positive for another, and in both larger in size than ε₂. The loss matters least at 0.79 eV, where ε is −5.5 + 4.1i across c and 3.9 + 3.0i along c. Its lower end is set by the positive ε₁, and just beyond it ε is 3.0 + 3.1i along c. Its upper end is set by the negative ε₁, and just beyond it ε is −4.0 + 4.1i across c.", "The remaining notes are on the crystal's structure and ground state.", "The magnetic order is undecided, since the lowest states are too close to rank with confidence.", "With an open 4f shell on Yb, the crystal may really have a gap: in our tests r²SCAN left none in NaYbS₂, to which HSE06 gave 2.2 eV."]}, "run_times": {"this_property": ["r²SCAN single point with independent-particle optics (5 atoms, 1,352 k-points, 36 empty bands, spin-polarised): 20 min on 4 vCPUs (AMD EPYC)."]}}